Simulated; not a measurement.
{"fragment": "SiI(CH3)3", "formula": "SiC3H9I", "face": "Cu(111)", "about": "Part of a network of reactions for the thermal atomic layer deposition of Cu on itself. The slab was cut from the crystal at rev-vdW-DF2's lattice (a = 3.608 Å), and is 6.2 Å thick, with its lowest 50% of atoms held. In rev-vdW-DF2's tests of this slab with Cl, CO and an adatom, a finer k-mesh than the energies' moved an energy of adsorption by up to 0.02 eV (1.4%), a wider cell (where the site was the same) by 0.03 eV (2.2%), and more held layers by 0.04 eV (3.0%), where the percentages are of those energies' mean size.", "method": "Plane-wave PAW DFT. rev-vdW-DF2 made the structures and vibrations, from starts that learned potentials proposed, and r²SCAN+rVV10, optB88-vdW and RPBE are single points on those structures. optB88-vdW is close kin to rev-vdW-DF2, so their agreement shows little, and RPBE has no dispersion, so it binds large fragments too weakly. A star marks what is adsorbed. Each fragment is alone in its cell on a clean face, where a film that grows is crowded and rough. Energies are electronic, with no zero-point energy unless they say so. The slab is Cu64, with its lowest 32 atoms held, in a cell of 0.90 nm² by 25 Å, with a dipole correction. Its k-mesh is 2×2 shifted for structures and 4×4 shifted for energies, which are extrapolated from a Gaussian smearing of 0.2 eV. Each energy had a search for lower electronic states. rev-vdW-DF2's also tested for a magnet, and the other methods have spin only where it found one. Free molecules and solids were relaxed in rev-vdW-DF2 too, in cells and meshes of their own, and each method has one cutoff for them and the slab. Atoms count as bonded within 1.22 times the sum of their covalent radii plus 0.1 Å, and hollows of different stacking aren't told apart. Wavenumbers are with the slab held still, so by the reduced mass the stretch of a bond to one of its atoms is too low, by up to about half where that atom is much the lighter.", "search": "The learned potential PET-MAD relaxed 112 starts, which were made by bringing the free molecule down onto the face, so a form that lies behind a barrier isn't among them. It then tried 96 changes to the lowest. Another learned potential relaxed 144 more starts. DFT relaxed 5 of the proposed structures.", "known_errors": ["Against 9 binding energies of H, O and small molecules on Ru, Rh and Ir, derived from measurements, the mean absolute error was 0.33 eV (29% of the mean size) in rev-vdW-DF2, 0.49 (43%) in r²SCAN+rVV10, 0.33 (29%) in optB88-vdW and 0.29 (25%) in RPBE. In rev-vdW-DF2, all of them were too strong. RPBE's error is mostly that of NH₃ and two alkanes, which it binds too weakly or not at all. In rev-vdW-DF2, 7 differences between them of over 0.2 eV (0.61 on average) were 25% off, and 100% had the right sign. So rev-vdW-DF2 missed our pass mark (0.2 eV and 25%, with differences under 50% off and 85% right in sign). Trends between faces are barely tested. No measured case had a halogen, a precursor or a large ligand, or was on Mo or a compound.", "A random 75 early fragments were searched again, about three times as hard and from another seed. In rev-vdW-DF2 that found a state over 0.1 eV lower (3% of a mean formation energy) in 6 of them, by at most 0.8 eV. The larger ones among them had had about 50 to 65 starts on PET-MAD, where later ones have 112."], "adsorption_energy_eV": {"reaction": "SiI(CH3)3(g) → SiI(CH3)3*", "rev-vdW-DF2": -0.67, "r²SCAN+rVV10": -0.85, "optB88-vdW": -0.78, "RPBE": 0.25, "range": "1.10 eV, 173% of their mean size (0.18 eV without RPBE)", "signs": "differ, but only by RPBE's"}, "formation_energy_eV": {"reaction": "3 CH4(g) + SiH4(g) + HI(g) → SiI(CH3)3* + 4 H2(g)", "rev-vdW-DF2": -0.88, "r²SCAN+rVV10": -1.06, "optB88-vdW": -1.01, "RPBE": 0.46, "range": "1.52 eV, 178% of their mean size (0.18 eV without RPBE)", "signs": "differ, but only by RPBE's"}, "desorption": {"about": "Whole, by detailed balance with an ideal gas, assuming that every collision sticks with no barrier, on 15 sites a nm². It may react sooner. The adsorbate's atoms vibrate harmonically on a rigid slab, with imaginary modes and those under 50 cm⁻¹ raised to that, which understates the entropy of what is loosely bound.", "°C": [200, 300, 400], "rev-vdW-DF2_zero_point_change_on_adsorbing_eV": -0.0, "free_energy_of_adsorption_at_10_Pa_eV": {"rev-vdW-DF2": [0.55, 0.79, 1.03], "r²SCAN+rVV10": [0.37, 0.61, 0.85], "optB88-vdW": [0.44, 0.68, 0.92]}, "log10_rate_constant_per_s": {"rev-vdW-DF2": [9.6, 10.6, 11.4], "r²SCAN+rVV10": [7.7, 9.1, 10.0], "optB88-vdW": [8.4, 9.7, 10.6], "range": [1.9, 1.5, 1.4]}, "unbound_at_this_structure_or_too_weakly_bound_for_a_rate_in": ["RPBE"]}, "in_rev-vdW-DF2": {"bonded": "I to 1 Cu", "bonds_to_the_slab_Å": {"I14–Cu(s)": [2.78]}, "own_bonds_Å": {"C1–Si5": 1.86, "Si5–C6": 1.86, "Si5–C10": 1.87, "Si5–I14": 2.55}, "bader_charge_e": 0.09, "bader_charges_e": {"C1": -0.75, "Si5": 2.58, "C6": -0.75, "C10": -0.72, "I14": -0.46}, "work_function_eV": {"clean": 5.02, "with_it": 3.72}, "d_band_centre_of_the_bonded_atoms_when_clean_eV": -2.44, "largest_move_of_a_slab_atom_Å": 0.07, "wavenumbers_cm-1": "11 13 21 50 54 60 143 145 146 162 170 173 208 211 293 603 672 677 682 744 746 823 843 846 1236 1237 1245 1382 1385 1389 1396 1405 1414 2905 2906 2939 2977 2978 3012 3017 3019 3034", "structure_Å": "C1 0.00 0.00 3.62; H2 -0.10 0.96 4.16; H3 -0.87 -0.63 3.86; H4 -0.03 0.23 2.54; Si5 1.61 -0.82 4.09; C6 3.11 0.18 3.62; H7 3.11 0.41 2.54; H8 4.04 -0.35 3.85; H9 3.11 1.14 4.16; C10 1.64 -1.33 5.89; H11 2.56 -1.87 6.14; H12 1.58 -0.43 6.53; H13 0.78 -1.98 6.14; I14 1.73 -3.02 2.82; Cu(s) 1.72 -2.55 0.07"}, "run_times": ["a search for a fragment's poses with the learned potential PET-MAD (78 atoms): 760 s on 16 vCPUs (Intel Xeon).", "relaxations with a learned potential, and not DFT (78 atoms): 19 s on one shared H100.", "rev-vdW-DF2 relaxation of a slab, 6 runs (64 to 78 atoms): 33 to 623 s each on 16 vCPUs (AMD EPYC, Intel Xeon).", "rev-vdW-DF2 single point on a slab, with a search for lower electronic states, 3 runs (64 to 78 atoms): 22 to 373 s each on 16 vCPUs (AMD EPYC).", "r²SCAN+rVV10 single point on a slab, with a search for lower electronic states, 2 runs (64 to 78 atoms): 210 to 794 s each on 16 vCPUs (AMD EPYC, Intel Xeon).", "optB88-vdW single point on a slab, with a search for lower electronic states, 2 runs (64 to 78 atoms): 73 to 96 s each on 16 vCPUs (AMD EPYC, Intel Xeon).", "RPBE single point on a slab, with a search for lower electronic states, 2 runs (64 to 78 atoms): 50 to 104 s each on 16 vCPUs (AMD EPYC, Intel Xeon).", "rev-vdW-DF2 force constants of an adsorbate by finite differences in the DFT code, 3 runs (78 atoms): 434 to 476 s each on 16 vCPUs (AMD EPYC)."]}